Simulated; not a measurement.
{"formula": "Mo3Ga", "space_group": "Pm-3n", "property": "Bader charges", "method": {"name": "r²SCAN, with Bader's analysis of the density", "program": "our DFT code", "known_error": "In our tests on over 100 crystals, our DFT code's and VASP's mean charges of an element differed by 0.01 e in the median, and by about 0.3 e at most, in perchlorates, where our DFT code's match a calculation with all the electrons."}, "notes": ["A Bader charge is not an oxidation state: in a salt it's usually smaller, and in an alloy it also counts how the atoms share the space.", "Our own script averages the atoms' charges, and gives any maximum of the density on a bond between two like atoms of a non-metal or metalloid to those atoms.", "Electrons between the atoms, as in an electride, count as an atom's unless the density has a maximum there."], "values": {"mean_charges_e": {"Mo": 0.1, "Ga": -0.29}, "mean_basin_volumes_Å3": {"Mo": 15.5, "Ga": 13.6}}, "structure": {"cell": {"a": 4.939}, "sites": [["Mo", "6c", 0.25, 0, 0.5], ["Ga", "2a", 0, 0, 0]], "relaxed_in": "r²SCAN", "starting_structure": "a measured one from the Crystallography Open Database"}, "ground_state": {"method": "r²SCAN", "program": "our DFT code", "energy_above_hull_meV_per_atom": 0, "magnetic_order": "none"}, "run_times": {"this_property": ["Our DFT code, r²SCAN single point with Bader charges (8 atoms, 686 k-points): 8 s on 4 vCPUs (AMD EPYC)."]}}